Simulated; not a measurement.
{"formula": "CaAg4Sb2", "space_group": "R-3m", "property": "surface energy and work function", "of": {"face": "(1 0 -1 4)", "termination": "Ag, with Ag at 0.56 Å and Sb at 1.32 Å beneath it as cut"}, "method": {"name": "r²SCAN on a slab", "program": "dft", "known_error": "In our r²SCAN tests, work functions were 0.2 eV too low on average and up to 0.7 (37 faces of 16 crystals), and five elements' mean surface energies within 21% of measurement; compounds' are untested."}, "notes": ["The surface stress is rough: in our test on one face of a metal, it went from 0.8 to 1.9 N/m with the mesh and the thickness.", "The cut breaks 13.0 Ag–Sb (2.80 to 3.20 Å), 13.0 Ca–Ag (3.48 to 3.67 Å), 8.7 Ag–Ag (2.91 to 2.96 Å) and 4.3 Ca–Sb (3.26 Å) bonds per nm², for the two new faces together.", "The slab is bare and stoichiometric. A learned potential (PET-OMat) chose its cut and starting positions, from which r²SCAN relaxed it, with its middle held. A reconstruction may have been missed, and no other thickness was tried.", "The values leave out spin–orbit coupling."], "structure": {"cell": {"a": 4.72, "c": 24.356}, "sites": [["Ca", "3a", 0, 0, 0], ["Ag", "6c", 0, 0, 0.1429], ["Ag", "6c", 0, 0, 0.4342], ["Sb", "6c", 0, 0, 0.2596]], "relaxed_in": "r²SCAN", "starting_structure": "a guess, made by putting other elements into another crystal's structure, and relaxing or resizing it with learned potentials", "slab": {"atoms": 28, "thickness_A": 13.6, "surface_cell": {"a": 4.72, "b": 9.78, "gamma": 90.0}}}, "values": {"surface_energy_J_per_m2": 0.58, "work_function_eV": 3.99, "tensile_surface_stress_averaged_over_directions_N_per_m": 0.6, "outer_atoms_move_out_from_slab_middle_A": {"Ag": -0.42}}, "ground_state": {"method": "r²SCAN", "program": "dft", "energy_above_hull_meV_per_atom": 22, "magnetic_order": "none"}, "run_times": {"this_property": ["The learned potential PET-OMat, first guess at the structure, which DFT may not use (7 atoms): 6 s on 4 vCPUs (AMD EPYC).", "The learned potential PET-OMat, screening and relaxations of candidate slabs, 3 runs (at most 112 atoms): from 36 s (1 face) to 5.2 min (14 faces) on 16 vCPUs (AMD EPYC), summing to 6.8 min.", "r²SCAN relaxation in a fixed cell, 6 runs (cell with vacuum): from 11 s (14 atoms, 64 k-points, 5 steps) to 4.2 min (56 atoms, 20 k-points, 8 steps) on 16 vCPUs, summing to 11 min.", "r²SCAN single point, 7 runs: from 44 s (14 atoms, 714 k-points) to 3.2 min (56 atoms, 42 k-points, cell with vacuum) on 16 vCPUs, summing to 11 min.", "r²SCAN single point, 4 runs: from 41 s (14 atoms, 144 k-points, cell with vacuum) to 2.4 min (7 atoms, 1,440 k-points) on 4 vCPUs (Intel Xeon), summing to 6.5 min.", "Together these used 8.2 vCPU-hours.", "These runs were for 6 cuts of its faces together."]}}